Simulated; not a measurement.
{"formula": "Sc2HfCu3", "space_group": "Cmmm", "property": "plasma frequency and Fermi velocity", "method": {"name": "r²SCAN", "program": "The DFT code and BoltzTraP2 26.3.1", "known_error": "In our tests on 28 metals, its plasma frequencies missed the measured ones by 13% in the median and were mostly too high, most of all in the magnets Fe and FeSn, at 1.7 and 2.6 times the measured."}, "notes": ["BoltzTraP2 interpolated the bands from 2268 irreducible k-points. The sums over the Fermi surface are at 300 K, without spin–orbit coupling. The plasma frequency is Drude's, unscreened. All electrons are taken to have one mean free path λ, which isn't calculated. Correlations that make electrons heavier are left out."], "values": {"plasma_frequency_eV": 4.46, "rms_fermi_velocity_1e5_m_per_s": 4.15, "resistivity_times_mean_free_path_1e-16_ohm_m2": 10.8, "lowest_plasma_frequency_eV": 4.21, "highest_plasma_frequency_eV": 4.81, "resistivity_times_mean_free_path_along_best_axis_1e-16_ohm_m2": 9.92, "resistivity_times_mean_free_path_along_worst_axis_1e-16_ohm_m2": 11.3}, "structure": {"cell": {"a": 4.581, "b": 13.753, "c": 3.217}, "sites": [["Sc", "4i", 0, 0.3311, 0], ["Hf", "2a", 0, 0, 0], ["Cu", "2c", 0.5, 0, 0.5], ["Cu", "4j", 0, 0.1603, 0.5]], "relaxed_in": "r²SCAN", "starting_structure": "a calculated one from the Alexandria database"}, "ground_state": {"method": "r²SCAN", "program": "dft", "energy_above_hull_meV_per_atom": 34, "magnetic_order": "none"}, "notes_on_the_results": {"notes": ["The plasma frequency is 4.81 eV along c, 4.33 along b and 4.21 along a, with a root mean square of 4.46. On their own k-mesh, these sums have 0.75 states per eV and atom at the Fermi level.", "The resistivity times λ is 9.92 × 10⁻¹⁶ Ω m² along c, 11.2 along b and 11.3 along a, with a harmonic mean of 10.8."]}, "run_times": {"this_property": ["r²SCAN single point with band energies (6 atoms, 432 k-points, bands at 136 k-points): 14 s on 4 vCPUs (AMD EPYC).", "r²SCAN single point with band energies, 7 runs (6 atoms, 432 k-points): from 6 s (bands at 336 k-points) to 14 s (bands at 1,134 k-points) on 16 vCPUs (AMD EPYC), summing to 77 s.", "BoltzTraP2, band interpolation and Boltzmann transport, 4 runs (6 atoms, 6 bands): from 7 s (136 irreducible k-points) to 45 s (2,268 irreducible k-points) on 4 vCPUs (AMD EPYC), summing to 70 s.", "Together these used 26 vCPU-minutes."]}}